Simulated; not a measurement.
{"property": "capture of carriers at a defect's level", "host": "4H-SiC", "formula": "SiC", "space_group": "P6_3mc", "defect": "a vacancy of Si next to a vacancy of Si", "symbol": "v_Si–v_Si", "level": "(-2/-3)", "lies_on": "the hexagonal site of Si and the hexagonal site of Si", "method": "Every value is calculated by DFT, and not measured, in our plane-wave PAW DFT code. Each is under its method's name: the screened hybrid HSE06; DD-r²SCAN, which is r²SCAN with a share of 1/ε∞ = 0.151 of unscreened exact exchange; the middle-range hybrid HISS; or plain r²SCAN, whose gap is too narrow. The cell has 160 sites, on r²SCAN's lattice, with a shifted 2×2×2 k-mesh and smooth cutoffs centred on 390 eV (HSE06, DD-r²SCAN, HISS and r²SCAN). Each charge's start came from a search of many sites, shapes and spins in r²SCAN and HSE06, on an earlier build. HSE06 relaxed those starts. To find two states that a downhill path joins, one charge's structure is then given the other charge and relaxed. Each method relaxed both states at those spins, and followed each along the line through the minima, with closed shells kept unpolarised. Lower electronic states were searched for at both minima's structures, and not at the other points. The points take a looser SCF tolerance than the default, which moved a test's energy by under 0.2 meV. Where the carrier leaves its orbital on the defect, the difference of the two curves is extended as a straight line. Levels have Kumagai and Oba's correction (Phys. Rev. B 89, 195205), and count from that method's own band edges. The ions beyond the cell are added, as a second vibration that a point charge displaces, to the relaxation energies, Huang–Rhys factors, light, barriers and cross-sections. Cross-sections follow Alkauskas, Yan and Van de Walle (Phys. Rev. B 90, 075202), on each method's anharmonic curves. All take HSE06's electron–phonon coupling with the bands within 26 meV of the edge, uncorrected for the cell's charge, and a point charge's Sommerfeld factor at HSE06's harmonic mean mass. That analysis is by our own code. There is no spin–orbit coupling, dispersion term, vibrational entropy or narrowing of the gap by vibrations.", "lab_check": {"result": "This kind missed most of the marks that were set before it was compared with measurements. Only its levels passed. The figures are HSE06's, mostly for Si, Ge and GaN, and no gate oxide or silicon nitride was checked.", "levels": "Passed in HSE06 and DD-r²SCAN, and missed in the other two. 55 of 57 were found, and missed by 0.13 eV on average (10% of the gap), and by up to 0.67. DD-r²SCAN's missed by 0.13, HISS's by 0.18 and r²SCAN's by 0.28. Differences within a host missed by 0.14 eV, which is 90% of their mean size, though those over 0.2 eV had the right sign in 93% of pairs. The only three in oxides (Ga₂O₃ and ZnO) were all about 0.4 eV too shallow (34 to 71% of their depth). HSE06's gaps of GaN and AlN are 8% too narrow, and the other hybrids' 5 to 16% too wide. Oxides' gaps may be further off.", "relaxation_energies": "Missed. 20 were too large by 0.17 eV on average (53% of the measured mean), as an offset and not a factor, and the other hybrids' were larger still. In GaN about 0.07 eV of that comes from how the measured ones are defined. Changes within a host were good to 28%, and those over 0.1 eV had the right sign in 96% of pairs. Ten phonon energies were 37% too low, largely as they leave out the ions beyond the cell.", "light": "Missed. All 16 energies were too low, by 0.45 eV on average (17%; DD-r²SCAN's missed by 12% and HISS's by 11%) and by up to 1.3 in ZnO, though changes over 0.2 eV within a host all had the right sign. Ten widths in GaN were within 11% on average, but their order was unreliable.", "cross_sections": "Missed badly. 30 of 44 got a value. The 16 that release under three times their relaxation energy were off by a median factor of 10, and by up to 10⁵. The other 14 were off by a median factor of about 6,000, and by up to 10¹⁰ or more, nearly all too low, as were all 7 at attractive centres.", "barriers": "Missed. The cross-sections' own had a value for only 11, which missed by 0.02 eV on average, or as much as their size. Of the 16 classical barriers on the curves, 8 were under 0.1 eV, and the rest were 0.12 to 2.3 eV. So a high barrier or a small cross-section here doesn't show that the real capture is slow."}, "known_error": "A random sample, of 69 levels of 25 defects, was repeated in HSE06 in a cell about twice as large, at one k-point. In gaps over 2 eV the levels moved by 0.3% of the gap on average, the relaxation energies by 1.5% of their mean and the barriers by 5% of theirs. In narrower gaps those were 1.3%, 7% and 27%, the last mostly in a few cases. Cross-sections typically moved under twofold, but at worst by over 10⁵ (in Ge). By the later, fuller set of those repeats, about one in nine distances between the minima, and one in seven Huang–Rhys factors, moved by 10% or more. Searching 26 crossings in all coordinates changed their barriers by about 20% of their mean, and lowered 5 by over 0.1 eV. In a small cell, VASP's HSE06 repeated 172 sums of the two relaxation energies to 0.3% of their mean in the wider gaps, and to 0.5% in the narrower. In one more it ended in another electronic state, and was 55% higher. A barrier that rests on an extended curve is rough. Searching 61 defects again, with three times the random moves, found a lower state at 7 of their 183 stable charges (4%).", "definitions": "Q is the mass-weighted distance along the straight line from the higher charge's minimum (x = 0) to the lower's (x = 1). A charge's relaxation energy is its energy at the other's structure above its own minimum. Its phonon energy is from the cell's curvature along Q about that minimum, and its Huang–Rhys factor counts the phonons in its relaxation. A barrier on the curves is the least classical energy at which the two states meet, with the carrier at its band's edge. Tunnelling or a crossing off the line can make a real activation energy far lower, and a repulsive centre's field adds to it. Marcus's is (released − λ)²/4λ, for the mean relaxation energy λ, where the two are within twofold. A capture is inverted if it releases more than the final charge's relaxation energy. Light's energies are vertical ones, between the level and that band's edge. They're given where they lie in the gap and both charges keep the carrier on the defect, and don't show that it glows. A width is at half height, for a Gaussian. It takes one vibration along the line for all those in the cell, and so is narrower than they would give wherever soft and stiff ones both take part. A cross-section is for direct capture by many phonons alone, into one final structure, and is the coefficient over √(3kT/m), with the density-of-states mass. It leaves out capture through excited or hydrogen-like states, other vibrations, Auger capture and light, so a real one can be far larger. The carrier is taken to be in its band, though many oxides trap holes by themselves. A host's atom between the sites, with an empty site beside it, has sometimes just swung aside by about 1 Å, with its bonds whole. A small v is a vacancy.", "notes_with_values_in_HSE06_unless_they_name_another_method": ["Some of these results are doubtful; see the notes after them."], "band_gap_eV": {"HSE06": 3.14, "DD-r²SCAN": 3.5, "HISS": 3.68, "r²SCAN": 2.61}, "level_above_valence_band_eV": {"HSE06": 2.04, "DD-r²SCAN": 2.22, "HISS": 2.44, "r²SCAN": 1.67}, "distance_between_the_minima_u½Å": {"HSE06": 0.73, "DD-r²SCAN": 0.82, "HISS": 0.94, "r²SCAN": 0.65}, "longest_move_of_an_atom_Å": {"HSE06": 0.07, "DD-r²SCAN": 0.08, "HISS": 0.09, "r²SCAN": 0.06}, "part_of_each_relaxation_energy_from_ions_beyond_the_cell_eV": 0.09, "states": [{"charge": -2, "net_spin_μB": 6, "structure_in_HSE06": "One Si lies between the sites, with 4 C at 1.83 to 1.96 Å and 1 Si at 2.51 Å. A 4-fold site of Si is empty, 1.17 Å from the Si. A 4-fold site of Si is empty, 2.19 Å from the Si. A 4-fold site of Si is empty, 2.19 Å from the Si.", "relaxation_energy_eV": {"HSE06": 0.25, "DD-r²SCAN": 0.28, "HISS": 0.35, "r²SCAN": 0.21}, "phonon_energy_meV": {"HSE06": 50, "DD-r²SCAN": 50, "HISS": 50, "r²SCAN": 50}, "Huang_Rhys_factor": {"HSE06": 3.9, "DD-r²SCAN": 4.6, "HISS": 5.8, "r²SCAN": 3.2}}, {"charge": -3, "net_spin_μB": 5, "structure_in_HSE06": "One Si lies between the sites, with 4 C at 1.83 to 1.94 Å and 1 Si at 2.52 Å. A 4-fold site of Si is empty, 1.15 Å from the Si. A 4-fold site of Si is empty, 2.21 Å from the Si. A 4-fold site of Si is empty, 2.21 Å from the Si.", "relaxation_energy_eV": {"HSE06": 0.25, "DD-r²SCAN": 0.28, "HISS": 0.35, "r²SCAN": 0.22}, "phonon_energy_meV": {"HSE06": 50, "DD-r²SCAN": 50, "HISS": 52, "r²SCAN": 51}, "Huang_Rhys_factor": {"HSE06": 3.9, "DD-r²SCAN": 4.6, "HISS": 5.7, "r²SCAN": 3.2}}], "electron_capture": {"reaction": "v_Si–v_Si(-2) + e⁻ → v_Si–v_Si(-3)", "centre": "repulsive", "energy_released_eV": {"HSE06": 1.1, "DD-r²SCAN": 1.28, "HISS": 1.24, "r²SCAN": 0.94}, "barrier_rests_on_an_extended_curve_in": "HISS", "barrier_on_the_curves_eV": {"HSE06": 0.86, "DD-r²SCAN": 1.2, "HISS": 0.85, "r²SCAN": 0.65}, "Marcus's_barrier_eV": {"HSE06": 0.74, "DD-r²SCAN": 0.88, "HISS": 0.58, "r²SCAN": 0.6}, "emitted_light_eV": {"HSE06": 0.86, "DD-r²SCAN": 1.0, "HISS": 0.9, "r²SCAN": 0.72}, "its_width_at_0_K_eV": {"HSE06": 0.32, "DD-r²SCAN": 0.33, "HISS": 0.35, "r²SCAN": 0.31}, "absorbed_light_that_frees_the_carrier_eV": {"HSE06": 1.35, "DD-r²SCAN": 1.56, "HISS": 1.59, "r²SCAN": 1.15}, "doubts_on_the_cross_section": "In HSE06 the capture releases over three times its relaxation energy, where one vibration gives far too little, and other routes usually take over.", "direct_multiphonon_cross_section_at_300_K_cm²": {"HSE06": 2.7e-24, "DD-r²SCAN": "under 1e-24", "HISS": 3e-24, "r²SCAN": 1.6e-23}, "in_HSE06": {"coupling_eV_per_u½Å": 0.0065, "coupling_taken_at": "v_Si–v_Si(-3)", "Sommerfeld_factor_at_300_K": 0.00034, "coefficient_at_300_K_cm³_per_s": 5.3e-17, "cross_section_cm²": {"150 K": "under 1e-24", "450 K": 1.6e-23}, "its_activation_energy_near_300_K_eV": 0.11}}, "hole_capture": {"reaction": "v_Si–v_Si(-3) + h⁺ → v_Si–v_Si(-2)", "centre": "attractive", "energy_released_eV": {"HSE06": 2.04, "DD-r²SCAN": 2.22, "HISS": 2.44, "r²SCAN": 1.67}, "barrier_rests_on_an_extended_curve_in": "HSE06, DD-r²SCAN, HISS and r²SCAN", "barrier_on_the_curves_eV": {"HSE06": "over 2.5", "DD-r²SCAN": "over 2.5", "HISS": "over 2.5", "r²SCAN": "over 2.5"}, "Marcus's_barrier_eV": {"HSE06": "over 2.5", "DD-r²SCAN": "over 2.5", "HISS": "over 2.5", "r²SCAN": 2.46}, "emitted_light_eV": {"HSE06": 1.79, "DD-r²SCAN": 1.94, "HISS": 2.09, "r²SCAN": 1.46}, "its_width_at_0_K_eV": {"HSE06": 0.32, "DD-r²SCAN": 0.33, "HISS": 0.35, "r²SCAN": 0.31}, "absorbed_light_that_frees_the_carrier_eV": {"HSE06": 2.28, "DD-r²SCAN": 2.51, "HISS": 2.79, "r²SCAN": 1.89}, "doubts_on_the_cross_section": "In HSE06 the capture releases over three times its relaxation energy, where one vibration gives far too little, and other routes usually take over. An attractive centre often captures much faster through its hydrogen-like states.", "direct_multiphonon_cross_section_at_300_K_cm²": {"HSE06": "under 1e-24", "DD-r²SCAN": "under 1e-24", "HISS": "under 1e-24", "r²SCAN": 6.1e-24}, "in_HSE06": {"coupling_eV_per_u½Å": 0.0093, "coupling_taken_at": "v_Si–v_Si(-2)", "Sommerfeld_factor_at_300_K": 40.0}}, "agreement_between_methods": {"the_level_lies": {"in the gap's upper half": "HSE06, DD-r²SCAN, HISS and r²SCAN"}, "the_lower_barrier_on_the_curves_is": {"the electron's": "HSE06, DD-r²SCAN, HISS and r²SCAN"}, "the_electron's_capture_is": {"inverted": "HSE06, DD-r²SCAN, HISS and r²SCAN"}, "the_hole's_capture_is": {"inverted": "HSE06, DD-r²SCAN, HISS and r²SCAN"}, "range_of_λ_among_the_hybrids_as_percent_of_its_mean": 34}, "atoms_in_HSE06": {"orbital_that_takes_the_carrier": "By Löwdin's projections at x = 0.5 and one k-point, which can make like atoms differ, it has 19% on C5 (mostly p), 18% on C7 (mostly p), 17% on C6 (mostly p), 6% on C9 (mostly p) and 6% on C8 (mostly p), and 5% on the half of the atoms that is furthest from the defect.", "bonds_and_near_distances_that_change_most_Å_from_-2_to_-3": ["C6–C9 3.384 → 3.308", "C7–C8 3.381 → 3.309", "C5–C2 3.165 → 3.104", "Si7–C5 1.828 → 1.808", "C5–Si4 1.832 → 1.813", "C5–Si2 1.833 → 1.814", "Si5–C7 1.833 → 1.815", "Si3–C6 1.834 → 1.817", "Si6–C7 1.835 → 1.819"], "columns": "atom | place at x = 0, in Å from the defect's middle | move to x = 1, in Å | moments at x = 0 and 1, in μB | Bader charges likewise", "nearest_atoms": ["Si1 | 0.00 -0.35 0.39 | 0.00 -0.02 0.02 | 0.12 0.12 | 2.90 2.90", "C1 | 1.54 0.43 1.00 | 0.00 0.00 0.01 | 0.43 0.50 | -2.44 -2.36", "C2 | -1.54 0.43 0.99 | 0.00 0.00 0.01 | 0.44 0.50 | -2.43 -2.36", "C3 | 0.00 -0.63 -1.50 | 0.00 -0.01 0.01 | 0.51 0.54 | -2.34 -2.29", "C4 | 0.00 -2.26 0.81 | 0.00 -0.01 -0.01 | 0.01 0.00 | -2.86 -2.87", "C5 | 0.00 -0.46 3.61 | 0.00 0.00 -0.06 | 0.43 0.18 | -2.41 -2.65", "C6 | 3.22 -0.57 -1.66 | -0.05 0.04 0.02 | 0.51 0.31 | -2.35 -2.55", "C7 | -3.22 -0.57 -1.65 | 0.05 0.04 0.02 | 0.50 0.30 | -2.36 -2.56", "C8 | -1.54 2.36 -1.66 | 0.00 -0.01 0.00 | 0.54 0.51 | -2.31 -2.34", "C9 | 1.55 2.38 -1.66 | 0.00 -0.02 0.01 | 0.55 0.50 | -2.31 -2.36", "Si2 | -1.54 -1.35 4.05 | 0.03 0.02 -0.01 | 0.04 0.02 | 2.86 2.85", "Si3 | 4.61 0.41 -0.96 | -0.02 -0.01 -0.01 | 0.05 0.03 | 2.86 2.86", "Si4 | 1.54 -1.35 4.06 | -0.03 0.02 -0.01 | 0.04 0.02 | 2.86 2.85", "Si5 | -4.61 0.41 -0.96 | 0.02 -0.01 -0.01 | 0.05 0.03 | 2.86 2.86", "Si6 | -3.07 -0.48 -3.48 | 0.00 0.00 0.04 | 0.05 0.03 | 2.87 2.87", "Si7 | 0.00 1.31 4.06 | 0.00 -0.03 -0.01 | 0.04 0.02 | 2.86 2.86"]}, "curves_in_HSE06": {"columns": "x | Q in u½Å | the cell's energy in eV above its own minimum, of v_Si–v_Si(-2) | of v_Si–v_Si(-3). Brackets mark a point that the curve leaves out, as one charge's electrons are changing their state there or before it, and a dash one that wasn't obtained.", "points": ["-3.91 | -2.87 | 2.603 | –", "-2.90 | -2.13 | 1.406 | (2.275)", "-1.92 | -1.41 | 0.607 | 1.300", "-0.94 | -0.69 | 0.143 | 0.584", "0.00 | 0.00 | 0.000 | 0.158", "0.25 | 0.18 | 0.010 | 0.089", "0.50 | 0.37 | 0.040 | 0.040", "0.75 | 0.55 | 0.089 | 0.010", "1.00 | 0.73 | 0.157 | 0.000", "1.94 | 1.42 | 0.587 | 0.143", "2.92 | 2.14 | 1.328 | 0.605", "3.90 | 2.87 | 2.378 | 1.403", "4.93 | 3.63 | (3.789) | 2.601"]}, "repeats": {"HSE06_in_96_sites_at_one_k_point": {"level_above_valence_band_eV": 2.14, "distance_u½Å": 0.72, "relaxation_energies_eV": [0.27, 0.26], "barriers_eV": {"electron": 0.65, "hole": "over 2.5"}, "sum_of_that_cell's_own_two_relaxation_energies_at_those_structures_eV": {"HSE06 in our DFT code": 0.314, "HSE06 in VASP 6.6.1, at 600 eV": 0.312, "the RPA on HSE06's orbitals, in our DFT code, for which one k-point is rough, above all in a narrow gap": 0.25}}, "HSE06_in_320_sites_at_one_k_point": {"level_above_valence_band_eV": 2.04, "distance_u½Å": 0.76, "relaxation_energies_eV": [0.24, 0.24], "barriers_eV": {"electron": 0.95, "hole": "over 2.5"}, "cross_sections_at_300_K_cm²": {"electron": "under 1e-24", "hole": "under 1e-24"}}, "electron's_barrier_in_HSE06_by_a_search_in_all_coordinates_eV": "0.68, by extrapolation", "hole's_barrier_in_HSE06_by_a_search_in_all_coordinates_eV": "over 2.5, by extrapolation"}, "host_crystal": {"primitive_cell_Å": ["3.0779 0.0000 0.0000", "-1.5390 2.6655 0.0000", "0.0000 0.0000 10.0772"], "supercell_matrix": [[0, 4, 0], [2, -1, -1], [-5, -2, 0]], "nearest_image_Å": 12.3, "means_over_directions_in_r²SCAN": {"optical_permittivity": 6.64, "static_permittivity": 10.0, "mean_longitudinal_optical_phonon_meV": 121}, "masses_of_one_band_and_valley_in_HSE06": {"electron": {"density_of_states": 0.35, "harmonic_mean": 0.34}, "hole": {"density_of_states": 1.6, "harmonic_mean": 0.68}}}, "notes_on_the_results": {"notes_with_values_in_HSE06_unless_they_name_another_method": ["This v_Si–v_Si(-2) lies 0.87 eV above the lowest that was found at that charge, which lies on the quasi-cubic site of Si and the quasi-cubic site of Si and has a net spin of 4 μB against this one's 6. The level between the two charges' lowest states, which needs a change of site, is at 2.91 eV from the valence band's edge.", "The search for starts, in HSE06 or r²SCAN, met a state well under its own lowest v_Si–v_Si(-2), at this charge or another, in which the host had rearranged further or another defect had formed. That state wasn't taken as a start.", "The search for starts, in HSE06 or r²SCAN, met a state well under its own lowest v_Si–v_Si(-3), at this charge or another, in which the host had rearranged further or another defect had formed. That state wasn't taken as a start.", "In the search for starts v_Si–v_Si(-3) had another spin within 0.1 eV, so its spin is undecided.", "In the search for starts this pair at -2 and -3 lay above its separated parts at every Fermi level, so there it isn't bound, and would last only while they can't move."]}, "run_times": ["HSE06 relaxation and search for lower electronic states in our DFT code, 3 runs (158 atoms): 24 to 40 s each on one H200.", "HSE06 relaxation and search for lower electronic states in our DFT code (158 atoms): 40 s on one H100.", "HSE06 in our DFT code: both charges' relaxations, the points of both curves, and the searches for lower electronic states, 3 runs (94 to 318 atoms): 75 to 278 s each on one H200.", "HSE06 relaxation of the perfect supercell, and band edges in the primitive cell, in our DFT code, 3 runs (96 to 320 atoms): 11 to 17 s each on one H200.", "HSE06 electron–phonon couplings with the band edges in our DFT code, 2 runs (158 to 318 atoms): 127 to 234 s each on one H200.", "DD-r²SCAN in our DFT code: both charges' relaxations, the points of both curves, and the searches for lower electronic states (158 atoms): 260 s on one H200.", "DD-r²SCAN relaxation of the perfect supercell, and band edges in the primitive cell, in our DFT code (160 atoms): 15 s on one H100.", "HISS in our DFT code: both charges' relaxations, the points of both curves, and the searches for lower electronic states (158 atoms): 291 s on one H200.", "HISS relaxation of the perfect supercell, and band edges in the primitive cell, in our DFT code (160 atoms): 33 s on one H200.", "r²SCAN in our DFT code: both charges' relaxations, the points of both curves, and the searches for lower electronic states (158 atoms): 582 s on 32 vCPUs (AMD EPYC).", "r²SCAN relaxation of the perfect supercell, and band edges in the primitive cell, in our DFT code (160 atoms): 17 s on 32 vCPUs (AMD EPYC).", "HSE06 search for the two states' crossing in all coordinates, in our DFT code, 2 runs (158 atoms): 310 to 397 s each on one H200.", "two points in the RPA on HSE06's orbitals in our DFT code, in the small cell, 2 runs (94 atoms): 170 to 175 s each on one H200."]}